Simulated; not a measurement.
{"material": "amorphous SiO₂/largely crystalline HfO₂ with an oxide layer of 75% W and 25% Lu", "family": "dipole layers between amorphous silica and largely crystalline hafnia", "design": {"dopant": "Lu", "codopant": "W", "share": 75}, "added_cations_1e14_per_cm2": {"Lu": 1.81, "W": 5.44}, "method": "Learned potentials made this structure. NEP89 quenched the two films, and PET-MAD relaxed them, and then, with every mass set to 25 u, melted the middle of the stack at 5000 K, held it at 3200 K for 4.5 ps, cooled it to 1400 K in 9 ps and then to 100 K, and relaxed it. r²SCAN at 500 eV (PAW, Γ point, dipole correction) then relaxed it for up to 12 steps, towards 0.12 eV/Å. Atoms tagged 0 stayed where the potentials put them, and those tagged 2 moved as one body. The undoped stacks' and crystalline oxides' values were calculated beforehand in the DFT code, with the same PAW files. A threshold shift is the vacuum step of a blank, which is the same stack with a layer of HfO₂, less this stack's.", "check_against_measurements": "This method missed its check: for six elements, differences between mean shifts were 0.32 V off, where 0.25 was allowed and predicting no change gives 0.44. That supports a large change's direction, and not its size. The other quantities are unchecked. No measured shift was compared for Lu. No measured shift was compared for W.", "limits": "There is no silicon channel, gate metal or fixed charge, and the layer was put at the interface by hand. The potentials have no explicit long-range electrostatics. PET-MAD's energies favour large dipoles more than r²SCAN's do, so it probably exaggerates differences between layers. The slab's free faces can set its gap. The melt's height is fixed by an assumed volume for each oxide, which the added thickness mostly repeats.", "note": "This is one small glass. Its step scatters from glass to glass by 0.6 to 1.2 V, depending on the layer, so only the mean of many is a prediction. A state's shares are as the DFT code divides it among the atoms, and another division would give other shares.", "zero_of_the_shifts": "The blank only adds HfO₂ to HfO₂, which should shift nothing, yet its vacuum step lies 0.26 ± 0.05 V from that of the stack with no layer, for an unknown cause. So the zero of these shifts is unsure by about that much, and those from the blank were mostly more negative than the measured ones. This layer's mean shift is negative from the blank and positive from the stack with no layer, so the calculation doesn't show which way it moves a threshold.", "threshold_shift_of_all_cells_V": {"mean": -0.038, "standard_error": 0.074, "cells": 126, "mean_from_the_stack_with_no_layer": 0.243}, "r2SCAN": {"vacuum_step_hafnia_less_silica_eV": -1.668, "slab_gap_eV": 3.403, "highest_filled_state_shares": {"O": 0.94, "Si": 0.0, "Hf": 0.06, "Lu": 0.0, "W": 0.0}, "lowest_empty_state_shares": {"O": 0.41, "Si": 0.0, "Hf": 0.05, "Lu": 0.01, "W": 0.53}, "threshold_shift_V": 0.378, "largest_force_left_eV_per_angstrom": 0.278, "dopants": {"Lu": {"effective_coordination_number": 4.99, "oxygen_bond_angstrom": 2.178, "share_of_its_oxygens_on_Si": 0.27, "share_of_its_oxygens_on_Hf": 0.0}, "W": {"effective_coordination_number": 3.99, "oxygen_bond_angstrom": 1.793, "share_of_its_oxygens_on_Si": 0.0, "share_of_its_oxygens_on_Hf": 0.48}}, "Si_O_Si_bridges": 47, "oxygens_on_one_Si": 2, "O_O_bonds": 0}, "structure_from_the_learned_potentials": {"cell_angstrom": [10.5, 10.5, 30.0], "elements": "O O O Si O Si Si Si Si O O O Si O O Si O O Si O Si O O Si O Si O Si O Si O O O O O Si O O Si O Si O O O O O O Si O O O O O O O Si O Si Si Si Si O Si O O O O O Si O O O O Hf O Hf Hf O O O O O O O O O Hf Hf O O O Hf O Hf O O O O Hf O Hf O O O Hf O Hf Hf O O O O Hf Hf Hf O Hf Hf O Hf O O O Hf Hf Hf O O O Hf O Hf O O O O O O O O Hf O O O O Lu O O O O O O W O O O W W W W O O O W O O O O O O Lu O O", "tags": "10100111100101111100001100001000111111010101001000010001111010110101010022122122122221112121112222212211211121221221111211112212122111212111122211111111111111111111111111111", "positions_angstrom": [[2.863, 5.246, 9.986], [8.64, 5.703, 7.359], [2.103, 9.774, 9.009], [5.654, 4.928, 6.55], [6.681, 10.021, 8.659], [5.96, 0.936, 8.924], [0.397, 4.284, 11.606], [2.548, 6.258, 11.251], [1.603, 4.804, 9.049], [6.353, 4.644, 7.996], [8.553, 8.902, 7.241], [0.725, 2.773, 12.063], [1.719, 0.686, 8.34], [8.072, 0.954, 11.821], [7.444, 6.321, 11.618], [9.142, 10.325, 11.27], [4.744, 0.343, 9.839], [9.525, 1.37, 17.936], [2.967, 1.622, 5.771], [2.766, 3.223, 5.46], [8.082, 9.222, 8.738], [2.188, 3.916, 7.829], [7.96, 7.788, 9.485], [1.235, 1.462, 11.244], [8.873, 7.211, 5.212], [7.969, 4.474, 8.206], [9.904, 9.843, 5.2], [2.728, 4.519, 6.414], [1.4, 5.457, 12.108], [0.227, 0.651, 5.741], [0.451, 7.987, 6.582], [4.494, 1.259, 5.278], [7.095, 3.563, 11.908], [9.042, 10.196, 9.631], [8.242, 4.565, 9.767], [2.694, 8.297, 9.207], [1.332, 1.613, 9.617], [6.273, 8.741, 11.124], [8.563, 2.838, 5.818], [2.757, 1.295, 11.741], [8.208, 5.837, 5.789], [6.702, 1.988, 9.89], [2.876, 1.287, 7.365], [5.458, 1.518, 12.237], [8.455, 3.114, 7.432], [5.592, 3.574, 5.684], [4.637, 6.427, 15.25], [9.53, 8.482, 6.028], [0.432, 0.506, 7.357], [6.58, 5.996, 5.741], [1.726, 0.815, 5.079], [1.933, 7.578, 10.457], [4.114, 5.325, 6.675], [0.811, 6.047, 8.368], [7.326, 1.817, 5.403], [7.624, 7.846, 11.079], [4.149, 9.684, 12.033], [4.034, 0.78, 12.575], [4.913, 9.395, 10.594], [1.43, 6.865, 7.116], [6.841, 1.998, 11.521], [1.761, 5.754, 5.965], [8.003, 4.797, 11.35], [0.472, 4.162, 9.984], [8.563, 4.352, 5.133], [0.166, 0.277, 11.61], [5.712, 1.647, 7.517], [4.247, 8.31, 9.641], [5.797, 2.002, 5.946], [8.981, 9.654, 14.318], [2.737, 7.598, 7.746], [9.898, 2.016, 5.437], [8.184, 3.033, 23.108], [9.657, 10.032, 24.492], [6.318, 8.295, 21.232], [9.659, 3.032, 24.492], [1.82, 8.282, 23.389], [6.962, 4.921, 21.225], [0.453, 4.78, 24.86], [2.933, 6.532, 23.104], [3.037, 3.884, 14.825], [5.654, 6.534, 22.91], [8.512, 1.283, 24.921], [3.261, 4.782, 24.918], [8.182, 6.535, 23.108], [9.482, 4.222, 17.947], [5.649, 3.055, 20.783], [2.463, 8.193, 19.32], [0.452, 8.283, 24.863], [6.274, 10.427, 15.563], [5.653, 10.032, 22.911], [2.919, 4.815, 19.485], [1.423, 6.325, 19.204], [8.24, 5.177, 19.321], [0.407, 3.031, 22.904], [5.701, 1.282, 24.867], [2.935, 3.032, 23.104], [8.513, 8.284, 24.921], [4.407, 3.031, 24.494], [4.211, 0.358, 17.238], [7.07, 1.283, 23.396], [3.26, 1.283, 24.918], [1.305, 8.263, 21.213], [8.758, 8.8, 11.776], [7.072, 4.783, 23.394], [2.372, 8.546, 14.371], [5.551, 6.473, 20.791], [9.307, 8.391, 18.253], [0.404, 10.031, 22.905], [9.698, 4.574, 20.637], [0.405, 6.533, 22.906], [8.514, 4.785, 24.92], [6.562, 6.585, 16.938], [7.068, 8.284, 23.398], [1.822, 4.78, 23.389], [0.681, 9.262, 18.962], [0.296, 6.331, 20.846], [0.218, 10.19, 20.747], [6.675, 4.551, 16.807], [4.404, 10.032, 24.495], [3.831, 6.782, 19.806], [4.372, 4.613, 20.912], [7.236, 3.183, 19.259], [8.035, 1.075, 19.409], [1.821, 1.282, 23.388], [9.658, 6.533, 24.492], [6.353, 6.076, 18.978], [5.702, 4.781, 24.865], [8.874, 9.754, 19.794], [4.405, 6.531, 24.495], [5.656, 3.031, 22.91], [5.269, 10.22, 20.878], [8.388, 6.62, 17.707], [6.313, 10.245, 19.112], [3.26, 8.282, 24.916], [1.516, 1.172, 21.253], [0.452, 1.283, 24.86], [3.662, 9.481, 20.099], [9.189, 7.046, 19.938], [1.714, 6.34, 15.516], [0.566, 2.974, 20.755], [2.932, 10.032, 23.105], [8.181, 10.033, 23.108], [5.7, 8.282, 24.87], [5.415, 8.298, 17.23], [4.306, 8.015, 13.591], [1.116, 2.741, 16.304], [1.692, 3.273, 19.192], [6.853, 1.439, 17.523], [8.863, 2.78, 15.577], [2.729, 8.237, 17.274], [3.709, 0.726, 14.117], [5.777, 10.077, 17.295], [1.596, 10.482, 16.096], [3.768, 6.647, 12.189], [4.709, 3.268, 18.766], [7.548, 9.037, 15.004], [3.17, 5.402, 15.706], [1.594, 8.734, 15.976], [5.945, 3.042, 17.476], [4.45, 1.525, 20.878], [3.387, 5.073, 17.447], [9.426, 4.699, 12.091], [9.937, 2.801, 16.911], [6.322, 8.763, 13.714], [6.967, 1.264, 21.2], [7.867, 9.288, 17.078], [1.689, 4.779, 21.299], [10.423, 8.259, 16.487], [4.902, 2.647, 16.139], [2.954, 1.728, 15.74], [7.601, 7.235, 15.342], [9.639, 1.535, 20.572]]}, "structure_after_r2SCAN": {"cell_angstrom": [10.5, 10.5, 30.0], "elements": "O O O Si O Si Si Si Si O O O Si O O Si O O Si O Si O O Si O Si O Si O Si O O O O O Si O O Si O Si O O O O O O Si O O O O O O O Si O Si Si Si Si O Si O O O O O Si O O O O Hf O Hf Hf O O O O O O O O O Hf Hf O O O Hf O Hf O O O O Hf O Hf O O O Hf O Hf Hf O O O O Hf Hf Hf O Hf Hf O Hf O O O Hf Hf Hf O O O Hf O Hf O O O O O O O O Hf O O O O Lu O O O O O O W O O O W W W W O O O W O O O O O O Lu O O", "tags": "10100111100101111100001100001000111111010101001000010001111010110101010022122122122221112121112222212211211121221221111211112212122111212111122211111111111111111111111111111", "positions_angstrom": [[2.895, 5.268, 9.964], [8.64, 5.703, 7.359], [2.1, 9.766, 8.993], [5.654, 4.928, 6.55], [6.681, 10.021, 8.659], [5.958, 0.934, 8.93], [0.454, 4.282, 11.61], [2.597, 6.263, 11.246], [1.624, 4.816, 9.046], [6.353, 4.644, 7.996], [8.553, 8.902, 7.241], [0.778, 2.771, 12.066], [1.719, 0.686, 8.34], [8.108, 0.964, 11.802], [7.502, 6.323, 11.646], [9.174, 10.336, 11.248], [4.778, 0.335, 9.9], [9.994, 0.958, 18.159], [2.967, 1.622, 5.771], [2.766, 3.223, 5.46], [8.082, 9.222, 8.738], [2.188, 3.916, 7.829], [7.932, 7.807, 9.51], [1.294, 1.445, 11.282], [8.873, 7.211, 5.212], [7.969, 4.474, 8.206], [9.904, 9.843, 5.2], [2.728, 4.519, 6.414], [1.469, 5.444, 12.109], [0.227, 0.651, 5.741], [0.451, 7.987, 6.582], [4.494, 1.259, 5.278], [7.155, 3.567, 11.906], [9.063, 10.189, 9.616], [8.271, 4.577, 9.764], [2.707, 8.301, 9.21], [1.409, 1.599, 9.653], [6.252, 8.677, 11.246], [8.563, 2.838, 5.818], [2.788, 1.254, 11.856], [8.208, 5.837, 5.789], [6.715, 1.992, 9.881], [2.876, 1.287, 7.365], [5.506, 1.545, 12.247], [8.455, 3.114, 7.432], [5.592, 3.574, 5.684], [4.811, 6.366, 15.221], [9.53, 8.482, 6.028], [0.432, 0.506, 7.357], [6.58, 5.996, 5.741], [1.726, 0.815, 5.079], [1.955, 7.58, 10.466], [4.114, 5.325, 6.675], [0.811, 6.047, 8.368], [7.326, 1.817, 5.403], [7.647, 7.85, 11.11], [4.238, 9.697, 12.162], [4.106, 0.802, 12.667], [4.922, 9.394, 10.676], [1.43, 6.865, 7.116], [6.877, 2.011, 11.508], [1.761, 5.754, 5.965], [8.06, 4.802, 11.35], [0.514, 4.16, 9.991], [8.563, 4.352, 5.133], [0.194, 0.274, 11.607], [5.712, 1.647, 7.517], [4.25, 8.341, 9.687], [5.797, 2.002, 5.946], [9.376, 9.204, 14.517], [2.737, 7.598, 7.746], [9.898, 2.016, 5.437], [8.844, 2.895, 23.584], [10.318, 9.894, 24.968], [6.986, 8.174, 21.736], [10.32, 2.894, 24.968], [2.481, 8.144, 23.865], [7.636, 4.761, 21.714], [1.114, 4.642, 25.336], [3.594, 6.394, 23.581], [3.423, 3.81, 15.319], [6.315, 6.396, 23.387], [9.173, 1.145, 25.397], [3.922, 4.644, 25.395], [8.842, 6.397, 23.584], [10.12, 3.803, 18.539], [6.295, 2.916, 21.25], [3.151, 8.074, 19.75], [1.113, 8.145, 25.339], [6.995, 10.192, 16.023], [6.314, 9.894, 23.387], [3.638, 4.715, 19.878], [2.12, 6.204, 19.654], [8.949, 4.954, 19.847], [1.067, 2.893, 23.38], [6.362, 1.144, 25.344], [3.596, 2.894, 23.58], [9.173, 8.146, 25.397], [5.068, 2.893, 24.971], [4.828, 0.181, 17.566], [7.731, 1.145, 23.872], [3.92, 1.145, 25.394], [2.017, 8.135, 21.678], [8.77, 8.83, 11.785], [7.732, 4.645, 23.87], [2.816, 8.398, 14.712], [6.229, 6.347, 21.278], [9.986, 8.22, 18.756], [1.065, 9.893, 23.381], [10.404, 4.45, 21.146], [1.065, 6.395, 23.382], [9.174, 4.647, 25.396], [7.463, 6.615, 17.556], [7.729, 8.146, 23.874], [2.483, 4.642, 23.865], [1.337, 9.131, 19.461], [1.017, 6.213, 21.316], [0.85, 10.066, 21.202], [7.263, 4.534, 17.375], [5.065, 9.894, 24.971], [4.536, 6.681, 20.263], [5.058, 4.503, 21.356], [7.84, 3.048, 19.737], [8.657, 0.946, 19.81], [2.482, 1.145, 23.864], [10.318, 6.395, 24.968], [7.189, 6.107, 19.541], [6.362, 4.644, 25.341], [9.502, 9.622, 20.253], [5.065, 6.393, 24.971], [6.317, 2.893, 23.386], [5.96, 10.069, 21.337], [9.304, 6.323, 18.168], [6.951, 10.058, 19.514], [3.92, 8.144, 25.393], [2.154, 1.037, 21.731], [1.113, 1.145, 25.336], [4.374, 9.376, 20.471], [9.898, 6.916, 20.441], [2.116, 6.261, 16.125], [1.287, 2.853, 21.188], [3.593, 9.894, 23.581], [8.842, 9.895, 23.584], [6.361, 8.144, 25.346], [5.908, 8.109, 17.655], [4.568, 7.878, 13.619], [1.591, 2.486, 16.692], [2.415, 3.169, 19.638], [7.372, 1.347, 17.974], [9.314, 2.722, 16.019], [3.3, 8.136, 17.693], [3.929, 0.828, 14.237], [6.354, 9.857, 17.734], [2.259, 10.348, 16.49], [3.832, 6.658, 12.161], [5.316, 3.169, 19.223], [7.919, 8.692, 15.229], [3.623, 5.366, 16.12], [2.161, 8.602, 16.381], [6.509, 2.974, 17.887], [5.134, 1.37, 21.374], [4.125, 5.094, 17.84], [9.483, 4.707, 12.09], [10.424, 2.507, 17.309], [6.663, 8.536, 13.971], [7.656, 1.1, 21.646], [8.318, 8.681, 17.562], [2.392, 4.654, 21.762], [10.973, 8.276, 16.935], [5.453, 2.603, 16.552], [3.492, 1.653, 16.062], [8.016, 6.914, 15.628], [10.358, 1.445, 20.807]]}, "run_times": ["melt and quench of 2 cells with the learned potential PET-MAD, 64 runs (173 atoms): 2,756 to 6,761 s each on 4 vCPUs (AMD EPYC, Intel Xeon).", "r²SCAN relaxation, 127 runs (173 atoms): 136 to 1,190 s each on 16 vCPUs (AMD EPYC, Intel Xeon).", "HSE06 single point, 4 runs (173 atoms): 491 to 932 s each on 16 vCPUs (AMD EPYC, Intel Xeon)."]}